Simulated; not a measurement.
{"formula": "SbAs2P", "space_group": "Pm", "property": "electric field gradients and quadrupole couplings", "method": {"name": "r²SCAN+rVV10", "program": "dft", "known_error": "In our tests on 74 crystals, 83 quadrupole couplings of various elements lay typically 10% from the measured ones, and within 25% four times in five, though small ones can be far off."}, "notes": ["The gradients are for atoms at rest. Vzz is the tensor's principal value of largest size. A coupling is the size of eQVzz/h, for the isotope's tabulated quadrupole moment Q (Stone, IAEA, INDC(NDS)-0833, 2021). A site's number counts its element's sites in the structure's order.", "Spin–orbit coupling is left out, which can move the gradients at and beside Sb. In our tests it moved some heavy elements' by next to nothing, and Bi's in Bi₂Se₃ by over half."], "caution": "Some of these results are doubtful; see the notes after them.", "values": {"sites": {"Sb": {"Vzz_1e21_V_per_m2": -16.1, "asymmetry": 0.25, "isotope": "121Sb", "quadrupole_coupling_size_MHz": 212, "highest_NQR_line_MHz": 62.7}, "As1": {"Vzz_1e21_V_per_m2": -10.5, "asymmetry": 0.2, "Vzz_axis": "at 69° to its shortest bond (to As)", "isotope": "75As", "quadrupole_coupling_size_MHz": 79.3, "highest_NQR_line_MHz": 39.9}, "As2": {"Vzz_1e21_V_per_m2": -11.1, "asymmetry": 0.4, "Vzz_axis": "at 63° to its shortest bond (to P)", "isotope": "75As", "quadrupole_coupling_size_MHz": 83.3, "highest_NQR_line_MHz": 42.8}, "P": {"Vzz_1e21_V_per_m2": -4.56, "asymmetry": 0.8}}}, "structure": {"cell": {"a": 4.388, "b": 3.755, "c": 6.007, "beta": 105.59}, "sites": [["Sb", "1a", 0, 0, 0], ["As", "1a", 0.0346, 0, 0.5583], ["As", "1b", 0.4121, 0.5, 0.5507], ["P", "1b", 0.403, 0.5, 0.1535]], "relaxed_in": "r²SCAN+rVV10", "starting_structure": "a calculated one from the Alexandria database"}, "ground_state": {"method": "r²SCAN+rVV10", "program": "dft", "energy_above_hull_meV_per_atom": 88, "magnetic_order": "none"}, "notes_on_the_results": {"notes": ["By Löwdin's projections, As1's p orbital along the axis of Vzz holds 1.25 electrons, and the two across it 1.03 each on average; As2's p orbital along the axis of Vzz holds 1.21 electrons, and the two across it 0.98 each on average. These counts move charge from anions to cations, so they compare only between sites with like neighbours, and to about 0.03 electron. In our tests such counts followed large changes of a gradient, but not always those of about 10%.", "At Sb and P, a coarser mesh of k-points may change the gradient by up to a quarter, or by 0.04 × 10²¹ V/m² where it is small."]}, "run_times": {"this_property": ["r²SCAN+rVV10 single point with electric field gradients, 2 runs (4 atoms): 51 s (3,990 k-points) and 2.1 min (10,710 k-points) on 16 vCPUs (Intel Xeon).", "r²SCAN+rVV10 single point (4 atoms, 2,244 k-points): 18 s on 16 vCPUs (AMD EPYC).", "Together these used 53 vCPU-minutes."]}}